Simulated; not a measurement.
{"formula": "Lu2CoAl3", "space_group": "P6_3/mmc", "property": "phonon-limited electrical resistivity", "method": {"name": "An attempt at harmonic phonons and their coupling to the electrons by linear response in r²SCAN, without spin–orbit coupling, and then at the Boltzmann equation, whose result our own script scales to the converged plasma energy", "program": "dft", "known_error": "In our tests it gave 0.35 to 1.6 times the measured resistivities of 37 compounds, and typically 0.85 times."}, "notes": ["The remaining notes are on the crystal's structure and ground state.", "r²SCAN can give a metal moments that are too large, or that the real one lacks, and can choose the wrong order."], "caution": "Some of these results are doubtful; see the notes after them.", "values": {"resistivity_300K_microohm_cm": null}, "structure": {"cell": {"a": 5.376, "c": 8.494}, "sites": [["Lu", "4f", "1/3", "2/3", 0.0576], ["Co", "2a", 0, 0, 0], ["Al", "6h", 0.8361, 0.6722, 0.25]], "relaxed_in": "r²SCAN", "starting_structure": "a calculated one from the Materials Project"}, "ground_state": {"method": "r²SCAN", "program": "dft", "energy_above_hull_meV_per_atom": 0, "magnetic_order": "antiferromagnetic"}, "notes_on_the_results": {"notes": ["No value is given. The ground state has moments, which a run in PBEsol didn't keep, and this calculation is of the crystal without them.", "The run's numbers follow all the same. They may be far off.", "The DFT code relaxed the crystal again in r²SCAN, where its volume is 0.9% smaller. Linear response gave its harmonic phonons and their coupling to the electrons, on a mesh that stands for a supercell 16 Å wide. The electrons' smearing of 0.4 eV, with which the phonons were calculated, can hide a weak charge-density wave. For the sums over the Fermi surface, the phonons and their coupling were interpolated onto a much denser mesh.", "By the Boltzmann equation, phonons give a perfect crystal 43.6 μΩ cm at 300 K, as the inverse of its mean conductivity. It is 56.3 in the plane of a and b, and 30.1 along c.", "Carriers, in r²SCAN: a plasma energy of 2.45 eV, 0.47 states per eV per atom at the Fermi level, and a root mean square speed of 0.29 × 10⁶ m/s. The plasma energy is a root mean square over directions. It is 2.17 in the plane of a and b, and 2.92 along c.", "Scattering: λ = 0.22, and λ_tr = 0.22 with each collision counted by how much it turns the current. Half of λ_tr comes from phonons under 15.4 meV. The lifetime, by Drude's formula, is 18.8 fs.", "In μΩ cm, the resistivity is 1207 λ_tr over the square of the plasma energy in eV, times 0.93 for how fully 300 K excites the phonons, and times 1.04 for the rest: the current favours the states that scatter least, and the bands change within kT of the Fermi level. With only the temperature and the phonons' excitation changed, as in Ziman's formula, it rises by 0.376% per K at 300 K, and falls to 6.28 μΩ cm at 77 K, where that formula errs high. Half of the resistivity at 77 K comes from phonons under 13.2 meV.", "The mean free path, weighted by the current, is 6.95 nm. A square wire 8 nm wide along c, the best of three directions at right angles, would have 41.4 μΩ cm, if its walls scatter every electron diffusely. Wires in other directions may differ: in our two tests on cubic metals, they gave up to 7% more in NiAl, and about twice as much in ReO₃.", "By Drude's formula, the resistivity is scaled from the plasma energy on the Fermi surface's mesh to the converged one. The mean free path isn't scaled, and its change with the mesh isn't given. With an eighth of the points on the mesh for the Fermi surface, the resistivity comes out within 1%, and the wire's differs by under 1%. The density of states on the mesh for the Fermi surface is 5% below the converged one, so λ is probably about as much too low. The figure that is given for the states at the Fermi level is the converged one, and not the mesh's. The phonons' own mesh wasn't refined. At q = (0.5, 0, 0) and q = (0.5, 0, 0.5) in the reciprocal axes of the cell that is given, where a distortion would double the primitive cell, the phonons are merely interpolated, so an instability there could be missed.", "The remaining notes are on the crystal's structure and ground state.", "Learned potentials relaxed some other structures of this formula and put them higher, and DFT didn't calculate them, so one may still be lower.", "A non-collinear magnetic order, of which none was calculated, is likely to be lower.", "In its magnetic order, a distortion strains the crystal by up to 0.2%, which is averaged out in the structure that is given."]}, "run_times": {"this_property": ["r²SCAN single point, 2 runs (12 atoms): 8 s (75 k-points) and 34 s (486 k-points) on 4 vCPUs (Intel Xeon).", "r²SCAN relaxation (12 atoms, 245 k-points, 6 steps): 9 s on 16 vCPUs (Intel Xeon).", "r²SCAN DFPT electron–phonon coupling with its ground state, Boltzmann resistivity and Eliashberg equations (12 atoms, 144 k-points, 18-point q-mesh, 3,888-point fine k- and q-mesh): 16 min on 60 vCPUs (Intel Xeon).", "Together these used 16 vCPU-hours."]}}